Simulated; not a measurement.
{"material": "amorphous Ge₄₀In₁₄Se₄₆", "family": "selector and phase-change alloys", "design": {"base": "Se", "second": "Ge", "second_percent": 40, "third": "In", "third_percent": 14, "fourth": null, "fourth_percent": 0}, "nominal_atomic_percent": {"Ge": 40.0, "In": 14.0, "Se": 46.0}, "method": "One cell of this glass, which learned potentials quenched from the melt and DFT then relaxed. One cell's values scatter about the glass's. The melts were cooled under a load, which was chosen to bring six trial glasses near their measured densities. So fast a quench leaves more disorder than a real glass has, and the composition may really crystallise or unmix. VASP then calculated the cells in r²SCAN+rVV10 at one k-point, without spin. A cell counts as relaxed if no force is over 0.15 eV/Å. A learned potential proposes how the ions follow a strain or a field, and directions in which it slides are pinned. That can leave one cell's modulus a fifth too high. The moduli are Voigt's averages, an upper bound. Neighbours are counted within 0.4 Å of the sum of their covalent radii but not across four-membered rings, and their means are over the atoms. The mean bond length averages each kind of bond's median. The formation energy is from the elements' crystals and molecules, whose runs had their own cutoff and k-meshes, with no correction. The electrons' responses are plain r²SCAN's. The spectrum is of independent electrons on a finer mesh, with the empty bands raised by HSE06's shift. Tauc's line is fitted where α is 100,000 to 400,000 per cm. The index is at 1550 nm, from that spectrum alone. The index leaves out the defects' absorption, below the Tauc gap or under 0.25 eV in r²SCAN. A nearly gapless cell's index can be a fifth from the others'.", "check_against_measurements": {"summary": "Against measurements on chalcogenide films and glasses, this method's mean error, and its root-mean-square error in a change, were: density 3% low and 4% (32 cases, and 1 with no value); Young's modulus 14% low and 20% (32 cases); index 7% high and 11% (18 cases); dielectric constant κ 4% high and 24% (8 cases, and 2 with no value); Tauc gap 22% low and 29% (27 cases). Over amorphous materials of all sorts, they were 1% high and 2% for 50 bond lengths, and 1% high and 13% for 53 coordination numbers. Between like materials the Tauc gap did no better than predicting no change. There were too few cases to judge dielectric constant κ. No formation energy or thermal conductivity was compared.", "properties": {"density": {"bar": "met", "least_change_taken_as_resolved": "10%"}, "Young's modulus": {"bar": "missed, with an error in a change of 20%, against a bar of 13% and 44% for predicting no change", "least_change_taken_as_resolved": "22%"}, "refractive index": {"bar": "missed, with an error in a change of 11%, against a bar of 3.5% and 22% for predicting no change", "least_change_taken_as_resolved": "13%"}, "mean bond length": {"bar": "missed, with an error in a change of 2.7% among films, against a bar of 2% and 22% for predicting no change", "least_change_taken_as_resolved": "4%"}, "mean coordination number": {"bar": "missed, with an error in a change of 13% (15% among films), against a bar of 10% and 69% for predicting no change", "least_change_taken_as_resolved": "17%"}}, "failed": {"Tauc gap, between like materials": "an error in a change of 29%, against a bar of 9% and 24% for predicting no change"}}, "doubts": ["Its gap in r²SCAN is under 0.25 eV on the spectrum's finer mesh, and defect levels often inflate such a cell's ε∞, which here is 14.1."], "atoms_in_the_cell": {"Ge": 40, "In": 14, "Se": 46}, "density_g_per_cm3": 5.193, "youngs_modulus_gpa": 46.134, "mean_coordination": 3.24, "mean_bond_length_angstrom": 2.553, "formation_energy_ev_per_atom": -0.222, "static_dielectric_constant": 18.752, "refractive_index": 3.846, "tauc_gap_ev": 0.551, "bulk_modulus_gpa": 33.447, "shear_modulus_gpa": 18.161, "electronic_dielectric_constant": 14.116, "hse06_gap_between_levels_at_gamma_ev": 0.683, "failures": [], "structure_from_the_learned_potential": {"cubic_cell_side_angstrom": 13.851, "positions_angstrom": {"Ge": [[4.254, 1.175, 9.65], [4.842, 4.986, 2.801], [5.724, 7.243, 2.154], [5.353, 11.095, 12.214], [10.813, 8.131, 5.919], [0.438, 0.532, 1.314], [10.89, 1.479, 0.322], [8.205, 4.289, 12.093], [8.456, 1.444, 0.047], [0.63, 0.984, 12.748], [4.477, 13.494, 11.78], [12.691, 6.944, 9.169], [3.127, 9.326, 9.931], [9.5, 7.456, 3.936], [11.339, 10.328, 7.324], [6.46, 1.289, 8.12], [3.253, 8.963, 6.149], [2.537, 8.279, 3.796], [11.536, 1.357, 4.222], [3.527, 9.876, 13.453], [2.825, 7.587, 8.188], [6.322, 10.249, 4.425], [5.252, 3.112, 13.596], [13.277, 2.853, 5.519], [11.957, 0.223, 2.072], [5.833, 2.271, 4.792], [12.113, 1.062, 12.095], [0.56, 6.72, 7.367], [1.007, 10.456, 8.961], [7.089, 7.974, 4.016], [7.183, 10.213, 13.83], [13.032, 7.119, 5.322], [1.5, 11.265, 13.457], [5.486, 10.441, 9.736], [10.375, 6.662, 10.26], [8.983, 8.78, 10.128], [1.964, 13.064, 11.805], [11.664, 0.789, 8.08], [1.312, 12.886, 9.455], [4.025, 9.022, 1.907]], "In": [[12.687, 4.84, 12.568], [8.286, 12.56, 10.671], [3.614, 4.834, 6.231], [6.98, 6.358, 8.056], [8.831, 13.667, 5.864], [8.93, 11.045, 2.016], [4.882, 6.429, 12.598], [12.803, 8.047, 1.351], [11.442, 11.243, 12.981], [9.279, 3.972, 5.804], [5.629, 0.482, 2.419], [3.044, 12.982, 5.595], [0.37, 3.32, 9.761], [0.112, 4.136, 2.17]], "Se": [[9.02, 5.17, 3.505], [4.251, 5.7, 8.648], [5.794, 6.87, 5.707], [1.224, 10.32, 6.578], [12.579, 4.965, 4.253], [0.377, 6.015, 10.716], [9.244, 9.813, 12.382], [12.605, 9.42, 9.452], [1.035, 4.397, 7.33], [8.806, 4.875, 9.748], [5.02, 10.621, 6.384], [1.468, 3.106, 12.162], [9.671, 6.463, 7.205], [1.541, 2.087, 2.733], [0.466, 0.994, 8.229], [11.452, 3.184, 7.205], [10.751, 6.612, 12.591], [10.208, 8.316, 1.788], [3.555, 12.877, 8.552], [5.027, 11.131, 2.595], [0.103, 8.777, 3.707], [6.911, 7.467, 0.066], [11.61, 13.365, 5.83], [5.663, 4.152, 11.439], [3.551, 2.363, 5.637], [9.06, 10.406, 8.408], [11.694, 2.928, 10.686], [6.645, 8.112, 10.187], [2.792, 8.014, 12.049], [4.153, 1.03, 13.808], [8.051, 1.773, 11.607], [0.539, 6.128, 0.573], [6.086, 0.053, 6.034], [7.643, 13.19, 0.764], [11.526, 11.719, 1.748], [8.527, 11.265, 4.678], [11.445, 12.893, 10.983], [11.597, 3.661, 0.907], [9.106, 1.73, 4.095], [6.867, 3.522, 7.014], [13.506, 9.616, 13.072], [8.76, 0.569, 8.407], [7.12, 3.151, 1.226], [3.682, 4.721, 0.58], [1.62, 12.326, 1.745], [2.619, 5.859, 3.846]]}}, "structure_relaxed_by_dft": {"cubic_cell_side_angstrom": 13.759, "positions_angstrom": {"Ge": [[4.005, 1.319, 9.356], [4.754, 5.013, 2.677], [5.739, 7.195, 1.937], [5.493, 11.448, 11.949], [10.738, 8.011, 5.902], [0.427, 0.669, 1.382], [10.769, 1.574, 0.386], [8.336, 4.113, 12.056], [8.356, 1.399, 0.131], [0.537, 1.071, 12.719], [4.304, 13.629, 11.529], [12.66, 6.981, 9.101], [2.952, 9.322, 9.792], [9.491, 7.354, 3.845], [11.269, 10.247, 7.241], [6.31, 1.239, 8.039], [4.088, 8.33, 5.891], [2.509, 8.538, 3.837], [11.348, 1.368, 4.175], [3.76, 10.032, 13.344], [2.987, 7.587, 8.024], [6.434, 10.221, 4.456], [5.209, 3.172, 13.502], [13.129, 2.875, 5.384], [11.852, 0.222, 2.062], [5.447, 1.997, 4.627], [11.934, 1.101, 12.048], [0.681, 6.748, 7.306], [0.827, 10.362, 8.894], [7.096, 7.958, 3.843], [6.925, 9.746, 13.67], [12.936, 7.012, 5.33], [1.597, 11.244, 13.456], [4.946, 10.838, 9.528], [10.309, 6.651, 10.127], [8.931, 8.769, 10.089], [1.864, 13.057, 11.789], [11.501, 0.821, 8.01], [1.119, 12.739, 9.498], [4.109, 9.05, 1.881]], "In": [[12.648, 4.816, 12.579], [8.153, 12.417, 10.7], [3.664, 4.489, 6.43], [6.823, 6.181, 8.179], [8.704, 13.465, 5.855], [8.774, 10.722, 1.919], [5.071, 6.482, 11.803], [12.738, 8.065, 1.487], [11.442, 11.167, 12.919], [9.041, 3.883, 5.821], [5.538, 0.34, 2.31], [2.936, 12.504, 5.397], [0.336, 3.381, 9.718], [0.844, 4.552, 2.433]], "Se": [[8.973, 5.052, 3.499], [4.144, 5.755, 9.112], [5.883, 6.655, 5.575], [1.045, 10.108, 6.608], [12.526, 4.997, 4.059], [0.396, 6.074, 10.688], [9.136, 9.868, 12.32], [12.383, 9.421, 9.52], [0.915, 4.334, 7.299], [8.804, 4.793, 9.706], [5.326, 10.308, 6.561], [1.459, 3.156, 12.101], [9.442, 6.406, 7.143], [1.648, 2.115, 2.812], [0.406, 0.96, 8.285], [11.317, 3.211, 7.119], [10.722, 6.615, 12.433], [10.127, 8.035, 1.625], [3.362, 12.773, 8.474], [4.978, 11.234, 2.813], [13.382, 8.882, 3.879], [7.01, 7.025, 13.648], [11.516, 13.284, 5.778], [5.865, 3.882, 11.32], [3.265, 1.918, 5.671], [9.01, 10.414, 8.381], [11.595, 3.003, 10.653], [6.595, 8.187, 10.019], [2.916, 8.16, 11.987], [4.113, 1.086, 13.694], [8.208, 1.567, 11.547], [0.582, 6.263, 0.513], [5.998, 13.654, 5.992], [7.565, 13.031, 0.752], [11.409, 11.608, 1.768], [8.701, 11.048, 4.693], [11.387, 12.823, 10.905], [11.769, 3.604, 1.02], [8.901, 1.637, 4.064], [6.648, 3.483, 7.024], [13.525, 9.595, 13.037], [8.638, 0.58, 8.393], [7.045, 3.114, 1.27], [3.716, 4.888, 0.355], [1.585, 12.335, 1.826], [2.702, 5.96, 3.826]]}}, "run_times": ["melt and quench on a learned NEP in LAMMPS, and an anneal on PET-MAD-S 1.6, 6 runs (100 atoms): 1,072 to 1,715 s each on 4 vCPUs (AMD EPYC).", "r²SCAN+rVV10 relaxation in VASP, 6 runs (100 atoms): 756 to 1,728 s each on 16 vCPUs (AMD EPYC, Intel Xeon).", "r²SCAN response to a field in VASP, 3 runs (100 atoms): 1,673 to 4,212 s each on 16 vCPUs (AMD EPYC, Intel Xeon).", "r²SCAN+rVV10 force constants in VASP, 3 runs (100 atoms): 398 to 840 s each on 16 vCPUs (AMD EPYC, Intel Xeon).", "r²SCAN+rVV10 elastic constants in VASP, 6 runs (100 atoms): 603 to 758 s each on 16 vCPUs (AMD EPYC, Intel Xeon).", "HSE06 levels in VASP, 4 runs (100 atoms): 113 to 204 s each on 16 vCPUs (AMD EPYC, Intel Xeon).", "r²SCAN optical spectrum in VASP, 4 runs (100 atoms): 321 to 629 s each on 16 vCPUs (AMD EPYC, Intel Xeon).", "r²SCAN response to a field in VASP, with no result: 117 s on 16 vCPUs (AMD EPYC)."]}